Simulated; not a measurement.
{"formula": "TiBr4", "space_group": "Pa-3", "property": "relaxed structure and ground state", "method": {"name": "r²SCAN-L", "program": "VASP 6.6.1", "in_general": "The crystal is relaxed with density functional theory in VASP, a plane-wave PAW code, using r²SCAN-L, a meta-GGA functional that takes the density's Laplacian in place of the orbitals' kinetic energy, with spin. DFT starts from a learned potential's guess (PET-MAD or PET-OMat) where that lies near the starting structure, and from the starting structure too where the guess goes far. A few collinear magnetic orders are tried wherever a moment survives, and the relaxation keeps the starting symmetry unless such an order lowers it. All this is at 0 K, for perfectly ordered crystals, without zero-point energy, spin–orbit coupling, a Hubbard U or long-range dispersion forces. VASP gives the energies, forces and stresses, and our own optimiser moves the atoms and the cell, with the stress corrected for the finite cutoff. With moments it converges badly in VASP at these settings. In our tests on 16 small magnets a tenth of its runs failed, and only four crystals had a result after four or more hours on 16 CPUs. Four elements that it doesn't take here converged in it to energies that seem too low by over 0.1 eV per atom, and a compound could do the same.", "caveats": ["In our tests this functional took one or more elements, which it isn't run on, to energies that seem too low by over 0.1 eV per atom. A compound could do the same."]}, "structure": {"cell": {"a": 11.366}, "sites": [["Ti", "8c", 0.1295, 0.1295, 0.1295], ["Br", "8c", 0.2475, 0.2475, 0.2475], ["Br", "24d", 0.0088, 0.2474, 0.0138]], "relaxed_in": "r²SCAN-L", "starting_structure": "a measured one from the Crystallography Open Database", "before_relaxation": {"space_group": "Pa-3", "cell": {"a": 11.258}, "sites": [["Ti", "8c", 0.1311, 0.1311, 0.1311], ["Br", "8c", 0.248, 0.248, 0.248], ["Br", "24d", 0.0094, 0.2482, 0.0165]]}}, "values": {"volume_Å3_per_atom": 36.71, "density_g_per_cm3": 3.32, "formation_energy_eV_per_atom": -1.322, "band_gap_eV": 2.82, "least_direct_gap_eV": 2.82, "magnetic_order": "none"}, "measured": ["Measured at an unlisted temperature: a = 11.258 Å (Zhurnal Neorganicheskoi Khimii 35, 882, 1990; COD 1535632). The relaxed volume is 2.9% larger. In the measured cell, the relaxed fractional coordinates put every atom within 0.04 Å of its measured place."], "notes_on_the_results": {"notes": ["Relaxed TiBr₄: space group Pa-3, 40 atoms in the primitive cell, 36.71 Å³ per atom, 3.32 g/cm³", "Neighbours: Ti has 4 Br (1 at 2.32 and 3 at 2.33 Å) [TiBr₄ tetrahedron]. Br1 has 1 Ti at 2.32 Å. Br2 has 1 Ti at 2.33 Å.", "The strongest bonds, judged by their lengths, form separate TiBr₄ groups, and the shortest contact between those is Br–Br at 4.02 Å.", "Formation energy: −1.322 eV per atom, from hcp Ti (space group P6_3/mmc) and solid Br₂ (space group Cmce).", "Magnetism: no moments survive from a start with parallel spins.", "Band gap (r²SCAN-L): 2.82 eV, direct, at Γ."]}, "run_times": {"this_calculation": ["The learned potential PET-MAD, first guess at the structure, which DFT may not use (40 atoms): 17 s on 4 vCPUs (AMD EPYC).", "VASP, r²SCAN-L single point (40 atoms, 4 k-points, spin-polarised, light settings): 64 min on 16 vCPUs (AMD EPYC).", "The learned potential PET-OMat, finite-difference Hessian to precondition DFT's relaxation, 2 runs (40 atoms): 10 to 11 s each on 4 vCPUs.", "VASP, r²SCAN-L relaxation, 2 runs (40 atoms): 22 min (4 k-points, 5 steps) and 25 min (3×3×3 k-mesh, 3 steps) on 16 vCPUs (AMD EPYC).", "VASP, r²SCAN-L single point with band energies (40 atoms, 2×2×2 k-mesh, bands at 20 k-points): 25 min on 16 vCPUs (AMD EPYC).", "Together these used 36 vCPU-hours."]}}